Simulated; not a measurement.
{"formula": "C15H14O5", "space_group": "P2_1", "property": "refractive index and optical absorption", "method": {"name": "r²SCAN+rVV10 by independent particles, moved to HSE06's gap, without excitons, local fields, phonons or spin–orbit coupling", "program": "dft", "known_error": "In our tests on three crystals of molecules or rare-gas atoms the refractive index was 6 to 9% too high, partly because their relaxed cells are denser than the measured ones."}, "notes": ["Local fields, which are strong in a molecule or a molecular ion, would lower the index most along its bonds, and can halve the birefringence, though they hardly changed a carbonate's.", "The onsets rest on HSE06's gap, which is too narrow in such crystals, and leave out excitons, which lower a real edge and so take back much of that error, or reverse it. In our two tests, that gap lay 0.3 and 0.4 eV above the measured edge of absorption.", "The remaining notes are on the crystal's structure and ground state.", "In a crystal of molecules, the gap in r²SCAN+rVV10 was typically 35 to 45% narrower than by G₀W₀ in our tests."], "structure": {"cell": {"a": 9.709, "b": 6.066, "c": 11.378, "beta": 101}, "sites": [["C", "2a", 0.0526, 0, 0.1993], ["C", "2a", 0.0755, 0.214, 0.1794], ["C", "2a", 0.0848, 0.4403, 0.8703], ["C", "2a", 0.1322, 0.6484, 0.9377], ["C", "2a", 0.1482, 0.6252, 0.6188], ["C", "2a", 0.1469, 0.7527, 0.5171], ["C", "2a", 0.1938, 0.354, 0.2323], ["C", "2a", 0.2034, 0.7091, 0.732], ["C", "2a", 0.2004, 0.9663, 0.5279], ["C", "2a", 0.2118, 0.574, 0.8422], ["C", "2a", 0.2549, 0.9243, 0.7424], ["C", "2a", 0.2543, 0.0518, 0.6408], ["C", "2a", 0.3458, 0.4631, 0.8938], ["C", "2a", 0.4225, 0.3565, 0.345], ["C", "2a", 0.4269, 0.8739, 0.1329], ["H", "2a", 0.1075, 0.2767, 0.9068], ["H", "2a", 0.1052, 0.4598, 0.6104], ["H", "2a", 0.1244, 0.8889, 0.2536], ["H", "2a", 0.1036, 0.6849, 0.4296], ["H", "2a", 0.1818, 0.6577, 0.031], ["H", "2a", 0.1997, 0.0659, 0.4489], ["H", "2a", 0.2975, 0.99, 0.8307], ["H", "2a", 0.2971, 0.2175, 0.6499], ["H", "2a", 0.3715, 0.8747, 0.2071], ["H", "2a", 0.3695, 0.9698, 0.0582], ["H", "2a", 0.4003, 0.4757, 0.4109], ["H", "2a", 0.443, 0.706, 0.1045], ["H", "2a", 0.4606, 0.4414, 0.2734], ["H", "2a", 0.4988, 0.2347, 0.386], ["O", "2a", 0.0292, 0.8115, 0.9015], ["O", "2a", 0.1979, 0.5526, 0.2208], ["O", "2a", 0.2978, 0.2343, 0.2959], ["O", "2a", 0.3664, 0.365, 0.989], ["O", "2a", 0.4401, 0.479, 0.8227]], "relaxed_in": "r²SCAN+rVV10", "starting_structure": "a measured one from the Crystallography Open Database"}, "values": {"refractive_index_at_long_wavelengths": 1.68, "electronic_permittivity": 2.82, "refractive_index_at_589_nm": 1.72, "refractive_index_at_589_nm_by_polarisation": {"at 32° from a": 1.65, "at 43° from c": 1.72, "along b": 1.78}, "birefringence_at_long_wavelengths": 0.116, "birefringence_at_589_nm": 0.132, "abbe_number": 24, "onset_of_direct_absorption_at_1_per_μm_eV": 4.19, "onset_above_band_gap_eV": 0.01, "onset_of_direct_absorption_at_10_per_μm_eV": 4.21, "direct_absorption_at_589_nm_per_μm": 0, "efficiency_of_an_ideal_solar_cell_0.5_μm_thick_by_direct_absorption_percent": 0.0}, "ground_state": {"method": "r²SCAN+rVV10", "program": "dft", "energy_above_hull_meV_per_atom": 266, "magnetic_order": "none"}, "notes_on_the_results": {"notes": ["Every transition is moved up by 0.92 eV, which makes the least direct gap 4.19 eV, as in HSE06. That is also its band gap, to within 0.02 eV.", "The transition across r²SCAN+rVV10's least direct gap, at Γ, is weak: its Kane energy 2|p|²/m is 0.74 eV, as a mean over polarisations. That is summed over the 2 transitions within about 0.03 eV of the lowest. The first transition at that point whose mean Kane energy is 1 eV or more lies 1.55 eV higher. But absorption is strong just above that gap, so the transition across the least direct gap doesn't describe the edge.", "Some polarisation reaches 1 per μm at 4.19 eV, and at 4.32 eV all of them do, a spread of 0.13 eV. The first polarisation lies along b and the last nearly perpendicular to the ab plane, 90° apart.", "Up to 11 eV, the mean ε₂, smoothed by 0.1 eV, has 5 peaks, of which the lowest in energy and the most prominent are 2.4 at 4.4 eV, 4.2 at 6.0 eV, 1.3 at 7.8 eV and 0.96 at 8.5 eV."]}, "run_times": {"this_property": ["HSE06 single point with band energies (68 atoms, 12 k-points, bands at 7 k-points): 97 s on 32 vCPUs (Intel Xeon).", "r²SCAN+rVV10 single point with independent-particle optics (68 atoms, 32 k-points, 16-point k-mesh for the optics, 265 bands, k·p interpolation between the k-points): 36 s on 16 vCPUs (AMD EPYC).", "r²SCAN+rVV10 single point with independent-particle optics (68 atoms, 32 k-points, 1 k-point for the optics, 95 empty bands): 50 s on 16 vCPUs (Intel Xeon).", "Together these used 75 vCPU-minutes."]}}